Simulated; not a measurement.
{"material": "amorphous Ni₄₂W₃₅B₁₅P₈", "nominal_atomic_percent": {"B": 15.0, "Ni": 42.0, "P": 8.0, "W": 35.0}, "how_its_cells_were_made": "The learned potential PET-MAD-S 1.6 cooled 6 melts of about 100 atoms (starting temperature 4200 to 4400 K) at 120 K/ps, with its pressure corrected to DFT's, to 45% of their starting temperature, and then to 300 K in a few ps. VASP, in r²SCAN at one k-point, without spin, then relaxed each glass's atoms and volume at 0 K. So fast a quench leaves more disorder than a real glass has, and the composition may really crystallise or unmix.", "cells": 6, "density": {"method": "The volume that VASP's r²SCAN gave after the learned potential's quench.", "known_error": "Against 31 measured amorphous metals it was 3% high on average, and its root-mean-square error in a change was 9%.", "g_per_cm3": 13.0}, "resistivity": {"method": "Calculated by the Kubo–Greenwood formula, in r²SCAN without spin, by our plane-wave PAW DFT code, at 500 eV on a shifted 3×3×3 mesh. The formula's delta function is broadened to a half-width of 0.1 eV at 1/e of its height. The cells' conductivities are averaged over the axes and then over the cells. The structure is VASP's relaxed one, with no thermal motion, so the temperature enters only by the Fermi function. Spin–orbit coupling, localisation beyond the cell, and a real sample's impurities, voids and surfaces are left out.", "known_error": "It narrowly missed our bar on 93 measured amorphous metals with under 40% of Mn, Fe and Co. It was about 10% low on average, and the root-mean-square error of the logarithm was 26% (32% among films), against 53% for one constant. By a split made afterwards, the 71 that are based on transition metals give 21% against 28%, with 83% of clearly different pairs in the right order, where our bar is 85%. All ten that measure over 300 µΩ cm came out at 0.4 to 0.7 of that. Only one of the 93 held nitrogen, and none was a boride or phosphide of an early transition metal.", "numerical_tests": "In tests on other cells, a 4×4×4 mesh moved seven resistivities by −2 to +7%. In PBEsol, 200 atoms moved three glasses' by about 1%, and raised a better conductor's by 19%. Our own sum on VASP's matrix elements agreed within 3% in three cells, in r²SCAN and PBEsol.", "cautions": ["Some of these results are doubtful; see the notes after them."], "at_300_k_microohm_cm": 175.0, "its_standard_error_over_the_cells": 4.0, "by_cell_microohm_cm": {"1": 166.0, "2": 176.0, "3": 174.0, "4": 180.0, "5": 164.0, "6": 188.0}, "at_other_broadenings_microohm_cm": {"0.05 eV": 177.0, "0.2 eV": 169.0, "0.4 eV": 161.0}, "notes_on_the_results": {"cautions": ["In cells 2, 3, 4 and 6, the program found no broadening at which the conductivity is level at 300 K.", "Among the checked alloys that were calculated at 100 to 200 µΩ cm, one constant did as well as this method (22%), so a small difference from another such alloy may not be real."]}}, "thermal_conductivity": {"method": "The electrons' part is from the same Kubo–Greenwood sums, in r²SCAN without spin, by our plane-wave PAW DFT code. The vibrations' part is by the harmonic theory of Allen and Feldman, in r²SCAN without spin, by our plane-wave PAW DFT code. That relaxed the atoms of cells 1 and 2 again, and found the force constants by perturbation theory, at 500 eV and Γ with the levels smeared by 0.2 eV. They were interpolated to 4×4×4 wavevectors, and the theory's delta function was given a standard deviation of 0.6 to 0.65 meV. The structure is frozen at every temperature. Anharmonicity and the long free paths of sound waves are left out.", "known_error": "It failed our check on 17 totals from laboratories, with a root-mean-square error of the logarithm of 44%, against 42% for a guess from one resistivity for all. Without one paper's three Fe–Sn films, whose values are indirect, those are 27 and 39%. By a split made afterwards, the seven non-magnetic ones, all bulk glasses of Zr or Pd, give 9 and 15%, but are too few to judge by. The electrons' part has the resistivity's error. In five non-magnetic glasses the vibrations' part was 0.4 to 0.8 of what the measured total leaves after the Wiedemann–Franz law. Only room temperature was compared.", "total_at_300_k_w_per_m_k": 4.79, "electrons_part_at_300_k_w_per_m_k": 4.25, "their_lorenz_number_v2_per_k2": 2.47e-08, "vibrations_part_at_300_k_w_per_m_k": 0.55, "total_by_temperature_w_per_m_k": {"100 K": 1.83, "150 K": 2.6, "200 K": 3.34, "250 K": 4.07, "300 K": 4.79, "400 K": 6.25, "500 K": 7.74, "600 K": 9.24}}, "thermopower": {"method": "The same Kubo–Greenwood sums, in r²SCAN without spin, by our plane-wave PAW DFT code.", "known_error": "It isn't converged in the mesh or the broadening, and halving or doubling that flipped its sign in about a third of 270 alloys. In three papers' nine glasses, eight of them based on Ca or Ga, its sign was right, and its root-mean-square error was 4 µV/K, against 6 for guessing zero. It didn't follow their changes with composition.", "at_300_k_microvolt_per_k": 1.5, "its_standard_error_over_the_cells": 1.0, "at_other_broadenings_microvolt_per_k": {"0.05 eV": 2.3, "0.2 eV": 0.9}}, "density_of_states": {"method": "Our sums over the same levels, in r²SCAN without spin, by our plane-wave PAW DFT code, each broadened by exp(−x²/s²) with s = 0.15 eV, and counting both spins.", "known_error": "It wasn't checked against measurements. A measured Sommerfeld coefficient is larger than the bare one, by the electrons' coupling to vibrations and spins.", "at_the_fermi_level_per_ev_and_atom": 0.61, "bare_sommerfeld_coefficient_mj_per_k2_and_mole_of_atoms": 1.4, "by_depth_below_the_fermi_level_per_ev_and_atom": {"0.5 eV": 0.81, "1 eV": 1.07, "1.5 eV": 1.33, "2 eV": 1.38, "2.5 eV": 1.4, "3 eV": 1.43, "3.5 eV": 1.29, "4 eV": 1.05, "4.5 eV": 0.8, "5 eV": 0.58, "5.5 eV": 0.47, "6 eV": 0.4, "6.5 eV": 0.34, "7 eV": 0.32, "7.5 eV": 0.27, "8 eV": 0.15}}, "thermodynamics": {"method": "Our harmonic sums over the modes of cells 1 and 2, in r²SCAN without spin, by our plane-wave PAW DFT code, at constant volume and with no part for electrons or spins.", "known_error": "They weren't checked against measurements. They leave out anharmonicity, expansion, the glass transition and the configurational entropy.", "heat_capacity_j_per_g_k": {"100 K": 0.138, "150 K": 0.182, "200 K": 0.208, "250 K": 0.224, "300 K": 0.235, "400 K": 0.248, "500 K": 0.254, "600 K": 0.258}, "vibrational_entropy_at_300_k_j_per_k_and_mole_of_atoms": 28.9, "zero_point_energy_mev_per_atom": 43.8}, "run_times": ["r²SCAN ground state and Kubo–Greenwood sums in our DFT code, 6 runs (97 to 103 atoms): 169 to 220 s each on 16 vCPUs (AMD EPYC).", "r²SCAN relaxation, perturbation theory and Allen–Feldman sums in our DFT code, 2 runs (97 to 103 atoms): 549 to 629 s each on 16 vCPUs (AMD EPYC)."]}